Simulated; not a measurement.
{"material": "amorphous Lu₀.₇Al₀.₃O₁.₅ on 4H-SiC", "family": "amorphous insulators on GaN and silicon carbide", "design": {"channel": "4H-SiC", "host": "Lu", "guest": "Al", "share": 0.3, "nitrogen": 0}, "what": "one cell of amorphous Lu₀.₇Al₀.₃O₁.₅", "formula": "Al12Lu28O60", "method": "Quenched from the melt with the learned potential PET-MAD, which also gave the vibrations, and relaxed with its cell in r²SCAN (our DFT code). The gap with vibrations is from one snapshot, so its difference from the gap at rest is noisy. A gap is at Γ. It passes over one filled level for every 20 anions, and up to as many empty ones that are spread over fewer than ten atoms. The optical permittivity is from r²SCAN in VASP.", "check_against_measurements": {"summary": "Barriers for holes were compared with 18 photoemission values from three groups, mostly of simple oxides on GaN. A change of insulator within one group's values was 0.63 eV off, against 1.03 eV for predicting no change, but among the metal oxides alone it was hardly better than predicting no change. Barriers for electrons failed the same check (1.6 eV off, no better than no change), and oxynitrides, the interface's own dipole and the other properties are unchecked.", "properties": {"barrier for holes": {"bar": "missed, with an error in a change of 0.63 eV, where 0.5 was allowed and predicting no change gives 1.03", "least_change_taken_as_resolved": "0.65 eV"}}, "failed": {"barrier for electrons": "an error in a change of 1.63 eV, against a bar of 0.50 and 1.60 for predicting no change"}}, "known_limit": "Against 12 measured cases on GaN and SiC, ten of this method's conduction edges were within about 0.8 eV, as often high as low. MgO's was about 3 eV too low, and that of an oxide of Al and Ti 1.5 eV too high. So a change in the barrier for electrons between insulators was no better than predicting none.", "caveats": ["By our own rule, a cell is partly crystallised if its cations' strongest Bragg peak is over half a perfect crystal's. Glassy ones have 0.15 to 0.4 of it, and some lie between.", "The hybrid's gaps of these glasses can miss those of real films by about 2 eV either way. Silica's is 9.9 eV against a measured 8.9 (Afanas'ev and Stesmans, 2000), and MgO's barriers on GaN are 2.3 eV for holes and 0.1 for electrons, against a measured 1.2 and 2.8 (Supardan and colleagues, 2019)."], "quench_ps": 13.8, "partly_crystallised": false, "density_g_cm3": 7.563, "optical_permittivity_zz": 3.361, "gap_ev": {"r2scan": 3.87, "hse06": 5.007, "dielectric_dependent_pbe0": 6.192, "dielectric_dependent_pbe0_with_vibrations": 6.163}, "cations": {"Al": {"anions_around": 4.083, "median_bond_angstrom": 1.78}, "Lu": {"anions_around": 6.429, "median_bond_angstrom": 2.246}}, "largest_force_left_ev_angstrom": 0.021, "structure_from_learned_potential": {"lattice_angstrom": [[10.998, 0.0, 0.0], [0.0, 10.998, 0.0], [0.0, 0.0, 10.998]], "sites_fractional": [["Lu", 0.0725, 0.0967, 0.5989], ["Lu", 0.1315, 0.8221, 0.3599], ["O", 0.9389, 0.2009, 0.1241], ["Al", 0.7517, 0.8895, 0.9217], ["Al", 0.3116, 0.3239, 0.5727], ["O", 0.9082, 0.0189, 0.6865], ["Lu", 0.7475, 0.2079, 0.1064], ["Al", 0.0424, 0.6585, 0.9035], ["O", 0.5475, 0.84, 0.2389], ["O", 0.2266, 0.7213, 0.1868], ["Lu", 0.3552, 0.3516, 0.009], ["O", 0.156, 0.4907, 0.2329], ["Lu", 0.7797, 0.1621, 0.7724], ["Al", 0.5225, 0.2902, 0.7966], ["O", 0.5221, 0.0883, 0.4458], ["O", 0.2103, 0.3976, 0.8879], ["O", 0.3387, 0.8642, 0.8437], ["Lu", 0.3668, 0.7104, 0.5098], ["O", 0.3132, 0.8608, 0.4146], ["O", 0.6746, 0.9439, 0.5639], ["Lu", 0.3134, 0.0612, 0.7807], ["Lu", 0.1079, 0.4242, 0.4192], ["Lu", 0.9991, 0.3867, 0.1475], ["O", 0.7034, 0.3004, 0.2673], ["O", 0.4784, 0.44, 0.8742], ["O", 0.3535, 0.9328, 0.0735], ["O", 0.2907, 0.3439, 0.4146], ["O", 0.7686, 0.6511, 0.6044], ["Lu", 0.0891, 0.2463, 0.9273], ["O", 0.8008, 0.3087, 0.641], ["Lu", 0.3294, 0.0453, 0.4468], ["O", 0.1492, 0.0587, 0.9286], ["Al", 0.6688, 0.7474, 0.2087], ["O", 0.9086, 0.3184, 0.8724], ["Al", 0.266, 0.2698, 0.2585], ["Lu", 0.3295, 0.7448, 0.0219], ["Lu", 0.011, 0.9484, 0.8496], ["Lu", 0.8328, 0.8561, 0.6108], ["O", 0.1913, 0.6348, 0.4392], ["Lu", 0.6613, 0.9916, 0.3499], ["O", 0.7123, 0.4897, 0.4127], ["O", 0.5014, 0.6663, 0.6579], ["Lu", 0.2117, 0.0417, 0.115], ["Lu", 0.8088, 0.2993, 0.444], ["Al", 0.5612, 0.0538, 0.5964], ["Lu", 0.5844, 0.5233, 0.5571], ["O", 0.1171, 0.0138, 0.4328], ["O", 0.0767, 0.2171, 0.744], ["O", 0.9001, 0.4564, 0.2941], ["O", 0.7877, 0.7882, 0.8005], ["O", 0.66, 0.59, 0.1828], ["O", 0.1017, 0.2798, 0.2855], ["O", 0.3878, 0.3574, 0.2], ["O", 0.2972, 0.1147, 0.2741], ["O", 0.0314, 0.5603, 0.0373], ["O", 0.9589, 0.5677, 0.7824], ["O", 0.2592, 0.6874, 0.667], ["Lu", 0.9819, 0.3752, 0.6834], ["Al", 0.2126, 0.802, 0.7676], ["O", 0.823, 0.1052, 0.3823], ["O", 0.9776, 0.7764, 0.5004], ["Lu", 0.515, 0.8255, 0.7713], ["O", 0.4389, 0.9692, 0.6546], ["O", 0.1671, 0.9527, 0.7035], ["O", 0.5182, 0.7407, 0.955], ["O", 0.2101, 0.241, 0.0866], ["Lu", 0.5744, 0.5678, 0.9959], ["Lu", 0.9146, 0.8417, 0.1518], ["O", 0.0558, 0.9577, 0.2072], ["O", 0.0008, 0.2626, 0.4995], ["O", 0.9917, 0.7006, 0.2556], ["O", 0.9683, 0.5091, 0.5291], ["O", 0.1948, 0.433, 0.6243], ["O", 0.2806, 0.168, 0.6028], ["O", 0.4465, 0.3794, 0.6503], ["O", 0.6133, 0.9564, 0.8826], ["O", 0.4628, 0.574, 0.4199], ["O", 0.9962, 0.7967, 0.9855], ["Al", 0.736, 0.4546, 0.242], ["Lu", 0.3112, 0.5137, 0.7719], ["O", 0.6696, 0.2808, 0.9002], ["O", 0.6504, 0.058, 0.1663], ["O", 0.4086, 0.2063, 0.8767], ["O", 0.7327, 0.8171, 0.0675], ["Lu", 0.077, 0.647, 0.6062], ["O", 0.0497, 0.772, 0.7641], ["Lu", 0.35, 0.534, 0.2641], ["Al", 0.7808, 0.4003, 0.9181], ["Lu", 0.0017, 0.1187, 0.3113], ["Al", 0.8083, 0.6302, 0.7596], ["O", 0.7234, 0.5364, 0.8567], ["O", 0.7871, 0.4144, 0.0773], ["O", 0.3972, 0.5615, 0.0756], ["O", 0.2083, 0.6663, 0.8889], ["Al", 0.1017, 0.6253, 0.1668], ["O", 0.8461, 0.0198, 0.9304], ["O", 0.5957, 0.1719, 0.6988], ["Lu", 0.5399, 0.9383, 0.0699], ["Lu", 0.8615, 0.6278, 0.4115], ["O", 0.7775, 0.7993, 0.3144]]}, "structure_after_r2scan": {"lattice_angstrom": [[10.918, 0.308, -0.388], [0.308, 10.932, 0.42], [-0.388, 0.42, 11.413]], "sites_fractional": [["Lu", 0.0915, 0.1037, 0.6222], ["Lu", 0.1229, 0.8328, 0.3781], ["O", 0.9086, 0.2084, 0.1339], ["Al", 0.7406, 0.9077, 0.8999], ["Al", 0.3232, 0.3015, 0.5934], ["O", 0.9178, 0.0217, 0.6606], ["Lu", 0.7264, 0.262, 0.1879], ["Al", 0.0476, 0.6475, 0.9289], ["O", 0.5494, 0.8879, 0.2026], ["O", 0.2021, 0.7806, 0.154], ["Lu", 0.3441, 0.2999, 0.9846], ["O", 0.2138, 0.521, 0.2721], ["Lu", 0.8003, 0.1694, 0.7193], ["Al", 0.5461, 0.2358, 0.7814], ["O", 0.5069, 0.0768, 0.4346], ["O", 0.2185, 0.4081, 0.8713], ["O", 0.3668, 0.8121, 0.8244], ["Lu", 0.3686, 0.6883, 0.518], ["O", 0.3144, 0.8579, 0.4203], ["O", 0.6994, 0.9482, 0.5204], ["Lu", 0.3767, 0.0076, 0.7859], ["Lu", 0.1418, 0.4271, 0.4176], ["Lu", 0.9513, 0.4078, 0.1189], ["O", 0.5912, 0.4086, 0.2334], ["O", 0.4635, 0.4355, 0.9232], ["O", 0.3537, 0.958, 0.0165], ["O", 0.3177, 0.327, 0.4407], ["O", 0.7954, 0.6593, 0.6132], ["Lu", 0.9844, 0.1635, 0.9762], ["O", 0.7704, 0.3451, 0.6162], ["Lu", 0.3185, 0.0445, 0.4485], ["O", 0.0541, 0.9784, 0.0087], ["Al", 0.6774, 0.7967, 0.1783], ["O", 0.928, 0.3613, 0.9239], ["Al", 0.2185, 0.2473, 0.1987], ["Lu", 0.3539, 0.7526, 0.0206], ["Lu", 0.0028, 0.9252, 0.8355], ["Lu", 0.8553, 0.8547, 0.5995], ["O", 0.1884, 0.6429, 0.4597], ["Lu", 0.6525, 0.0081, 0.3304], ["O", 0.7285, 0.531, 0.4251], ["O", 0.4984, 0.6194, 0.6776], ["Lu", 0.2076, 0.9844, 0.1299], ["Lu", 0.8589, 0.3523, 0.4593], ["Al", 0.572, 0.0218, 0.5762], ["Lu", 0.6428, 0.5189, 0.5891], ["O", 0.1128, 0.009, 0.468], ["O", 0.0132, 0.1977, 0.7796], ["O", 0.8442, 0.4261, 0.2691], ["O", 0.7651, 0.8002, 0.7877], ["O", 0.6981, 0.6387, 0.1897], ["O", 0.0879, 0.3146, 0.2571], ["O", 0.349, 0.3205, 0.167], ["O", 0.2409, 0.1029, 0.2759], ["O", 0.0631, 0.5589, 0.0645], ["O", 0.9806, 0.5749, 0.802], ["O", 0.2533, 0.6671, 0.6803], ["Lu", 0.0583, 0.3845, 0.7783], ["Al", 0.2123, 0.7882, 0.7688], ["O", 0.8045, 0.1712, 0.3549], ["O", 0.9721, 0.7769, 0.4807], ["Lu", 0.5487, 0.7648, 0.7852], ["O", 0.4701, 0.9237, 0.6429], ["O", 0.1819, 0.9595, 0.7615], ["O", 0.5441, 0.7077, 0.9668], ["O", 0.1706, 0.197, 0.0547], ["Lu", 0.5639, 0.5328, 0.0489], ["Lu", 0.9382, 0.8554, 0.1251], ["O", 0.0364, 0.9651, 0.2413], ["O", 0.0306, 0.251, 0.4866], ["O", 0.0035, 0.6978, 0.2479], ["O", 0.9764, 0.5086, 0.4865], ["O", 0.2015, 0.4105, 0.6327], ["O", 0.2944, 0.1439, 0.6268], ["O", 0.4502, 0.3442, 0.6863], ["O", 0.5827, 0.9469, 0.8702], ["O", 0.4797, 0.5505, 0.4492], ["O", 0.9465, 0.7719, 0.9544], ["Al", 0.6989, 0.506, 0.2796], ["Lu", 0.3575, 0.5005, 0.764], ["O", 0.6899, 0.2744, 0.8438], ["O", 0.6135, 0.1229, 0.1625], ["O", 0.4492, 0.1668, 0.8853], ["O", 0.7403, 0.8769, 0.055], ["Lu", 0.0724, 0.6333, 0.6006], ["O", 0.0404, 0.7871, 0.7133], ["Lu", 0.4042, 0.4612, 0.2913], ["Al", 0.7649, 0.3981, 0.899], ["Lu", 0.004, 0.1362, 0.3244], ["Al", 0.8252, 0.6426, 0.7672], ["O", 0.7245, 0.535, 0.8126], ["O", 0.742, 0.4163, 0.0469], ["O", 0.4103, 0.5922, 0.137], ["O", 0.1893, 0.7089, 0.9089], ["Al", 0.1375, 0.6361, 0.1825], ["O", 0.8356, 0.0338, 0.882], ["O", 0.6059, 0.1312, 0.6803], ["Lu", 0.5385, 0.0071, 0.0414], ["Lu", 0.869, 0.6638, 0.3758], ["O", 0.7858, 0.8421, 0.2883]]}, "run_times": ["r²SCAN and HSE06 on the channel's crystal in our DFT code (8 atoms): 8 s on 16 vCPUs (Intel Xeon).", "melt, quench and vibrations of the glass with PET-MAD, 6 runs (100 atoms): 756 to 827 s each on 4 vCPUs (Intel Xeon).", "r²SCAN relaxation of the glass in our DFT code, 6 runs (100 atoms): 204 to 992 s each on 16 vCPUs (AMD EPYC, Intel Xeon).", "levels of the glass in our DFT code, once with HSE06 and twice with dielectric-dependent PBE0, 6 runs (100 atoms): 397 to 577 s each on 16 vCPUs (AMD EPYC).", "melt and quench of the insulator on the channel with PET-MAD, 10 runs (280 atoms): 597 to 1,494 s each on 16 vCPUs (AMD EPYC, Intel Xeon).", "r²SCAN relaxation of the stack in our DFT code, 10 runs (376 atoms): 216 to 457 s each on 16 vCPUs (AMD EPYC, Intel Xeon)."]}